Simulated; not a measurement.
{"formula": "Ni2Ru2Ir5", "space_group": "P-1", "property": "Mössbauer parameters", "of": {"nucleus": "99Ru"}, "method": {"name": "r²SCAN", "program": "dft", "known_error": "In our tests its isomer shifts missed 11 measured ones by 0.06 mm/s on average, of a range of 1.9."}, "notes": ["The parameters are for atoms at rest. Velocities are for the γ ray of 89.4 keV. The coupling is eQVzz, for the excited level's tabulated quadrupole moment Q of +231 mb (Stone, IAEA, INDC(NDS)-0833, 2021).", "The isomer shift is against Ru metal, from the density at the nucleus by a straight line that is fitted to the measured shifts of 11 sites. Four of those are complex ions, which we calculated in salts of our own choice. We haven't compared this nucleus's calculated couplings with measured ones.", "Spin–orbit coupling is left out, which can move the gradients at and beside Ir. In our tests it moved some heavy elements' by next to nothing, and Bi's in Bi₂Se₃ by over half."], "values": {"sites": {"Ru": {"isomer_shift_mm_per_s": -0.08, "quadrupole_coupling_mm_per_s": 0.18, "Vzz_1e21_V_per_m2": 2.31, "asymmetry": 0.1, "Vzz_axis": "at 29° to its shortest bond (to Ni)"}}}, "structure": {"cell": {"a": 4.589, "b": 4.589, "c": 7.047, "alpha": 71.39, "beta": 71.72, "gamma": 60.13}, "sites": [["Ni", "2i", 0.2236, 0.5563, 0.3315], ["Ru", "2i", 0.3338, 0.3334, 0.0036], ["Ir", "1a", 0, 0, 0], ["Ir", "2i", 0.1065, 0.7761, 0.6689], ["Ir", "2i", 0.4395, 0.1155, 0.667]], "relaxed_in": "r²SCAN", "starting_structure": "a calculated one from the Alexandria database"}, "ground_state": {"method": "r²SCAN", "program": "dft", "energy_above_hull_meV_per_atom": 56, "magnetic_order": "none"}, "notes_on_the_results": {"notes": ["By Löwdin's projections, Ru's d orbitals hold 7.24 electrons, and dxy + dx²−y² − (dxz + dyz)/2 − dz² is −0.01, with z along the axis of Vzz. These counts move charge from anions to cations, so they compare only between sites with like neighbours, and to about 0.03 electron. A positive imbalance makes Vzz more positive, but uneven p orbitals, which aren't counted, often outweigh it."]}, "run_times": {"this_property": ["r²SCAN single point with electric field gradients, 2 runs (9 atoms): 73 s (1,568 k-points) and 2.9 min (3,420 k-points) on 16 vCPUs (Intel Xeon).", "r²SCAN single point (9 atoms, 792 k-points): 45 s on 16 vCPUs (Intel Xeon).", "Together these used 77 vCPU-minutes."]}}